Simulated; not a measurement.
{"formula": "Bi2O3", "space_group": "P-42_1c", "property": "Pockels effect", "method": {"name": "r²SCAN perturbation theory for χ⁽²⁾, the Raman tensors, the Born charges and the vibrations at Γ, in a clamped cell at 0 K and at low optical frequency", "program": "The DFT code, with our own scripts for combining those by Veithen, Gonze and Ghosez's formula", "known_error": "In our tests on ten bulk crystals with gaps over 1.5 eV in r²SCAN, a main entry was typically 16% from the measured one and 0.6 to 1.3 times it, but three or four times off against films of AlN and GaN, and other entries were rougher."}, "notes": ["r is in Voigt's notation, with x, y and z along a, b and c. Symmetry gives the entries that aren't listed, and all change sign in the inverted crystal.", "Each largest value is over all polarisations of the light and directions of the field. The field's sense, which isn't given, is the one that makes r positive, and its parts' signs follow that.", "A field E changes the refractive index n by −n³rE/2.", "The tests that give the known error had no compound of Bi.", "The values leave out spin–orbit coupling.", "The remaining notes are on the crystal's structure and ground state.", "A real form can lie above another if it is made at high pressure or temperature. DFT can also misrank two forms, as r²SCAN puts rutile above anatase, and hcp Co above bcc.", "With spin–orbit coupling a gap in r²SCAN is usually too narrow, so it needn't be nearer the real one than the gap without."], "values": {"largest_r_pm_per_V": 1.89, "largest_n3r_pm_per_V": 25.9, "largest_n3r_over_the_permittivity_along_the_field_pm_per_V": 0.65, "of_the_largest_r": {"light_polarised": "at θ = 45° from z and φ = 45° from x", "field": "at θ = 86° from z and φ = 45° from x", "electrons_part_pm_per_V": 0.44, "ions_part_pm_per_V": 1.44, "clamped_permittivity_along_the_field": 41.6, "vibrations_that_give_most": [{"frequency_cm-1": 60, "part_pm_per_V": 1.14, "kinetic_energy": "83% on Bi and 17% on O"}, {"frequency_cm-1": 224, "part_pm_per_V": -0.88, "kinetic_energy": "96% on O"}]}, "of_the_largest_n3r_over_the_permittivity": {"light_polarised": "at θ = 46° from z and φ = 45° from x", "field": "at θ = 52° from z and φ = 45° from x", "refractive_index": 2.394, "r_pm_per_V": 1.57, "electrons_part_pm_per_V": 0.48, "ions_part_pm_per_V": 1.1, "clamped_permittivity_along_the_field": 33.3, "vibrations_that_give_most": [{"frequency_cm-1": 60, "part_pm_per_V": 0.91, "kinetic_energy": "83% on Bi and 17% on O"}, {"frequency_cm-1": 224, "part_pm_per_V": -0.7, "kinetic_energy": "96% on O"}]}, "r_pm_per_V": {"r41": 1.88, "r63": 0.26}, "electrons_parts_pm_per_V": {"r41": 0.43, "r63": 0.44}, "ions_parts_pm_per_V": {"r41": 1.45, "r63": -0.18}, "refractive_indices_for_light_polarised": {"across c": 2.381, "along c": 2.409}}, "measured": ["Measured on Bi2O3 (α (bismite), P21/c): refractive index 2.42 (at 589 nm).", "Measured on Bi2O3 (monoclinic, P21/c): refractive index 2.45 (at 589 nm, only one index listed).", "Measured on Bi2O3 (P21/c): refractive index 2.48 (at 580 nm)."], "structure": {"cell": {"a": 7.851, "c": 5.637}, "sites": [["Bi", "8e", 0.0271, 0.2586, 0.243], ["O", "4d", 0, 0.5, 0.4018], ["O", "8e", 0.1794, 0.2111, 0.5467]], "relaxed_in": "r²SCAN", "starting_structure": "a measured one from the Crystallography Open Database"}, "ground_state": {"method": "r²SCAN", "program": "dft", "energy_above_hull_meV_per_atom": 8, "magnetic_order": "none"}, "notes_on_the_results": {"notes": ["The electrons' response keeps r²SCAN's own gap, which is about 2.1 eV on its k-mesh, though a mesh can miss the band edges. The cell is clamped, as above its acoustic resonances, so the part that a piezoelectric strain adds is left out.", "The product n³r is largest for about the same light and field as r.", "The remaining notes are on the crystal's structure and ground state.", "The crystal lies 8 meV per atom above another structure of this formula, a measured one (COD 1526458) in space group P2_1/c.", "Without spin–orbit coupling, a wide gap in r²SCAN of an oxide of Bi is typically within about 10% of the measured edge of absorption."]}, "run_times": {"this_property": ["r²SCAN DFPT Raman tensors and χ⁽²⁾ with their ground state (20 atoms, 36 k-points, 80-point k-mesh for the density and further k-points of its own for the field's response): 2.1 min on 16 vCPUs (AMD EPYC).", "r²SCAN DFPT Γ-point phonons, permittivity and Born charges with their ground state (20 atoms, 48 k-points, further k-points of its own for the field's response): 80 s on 16 vCPUs (AMD EPYC).", "Together these used 55 vCPU-minutes."]}}